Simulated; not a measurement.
{"formula": "CsSO3F", "space_group": "P2_1/c", "property": "electronic permittivity and Born charges", "method": {"name": "HSE06 perturbation theory, with the ions held, on the structure from r²SCAN", "program": "dft", "known_error": "In our tests of HSE06 on 19 crystals without moments, the electronic permittivity was typically 2% from the measured one, and at worst 35% too low."}, "notes": ["The indices and the reflectance, at normal incidence, hold well below the gap and above the vibrations, and the polarisability is by Clausius and Mossotti's relation. A single permittivity is a mean over directions, and the single index and the reflectance follow from the mean electronic permittivity. The principal indices are listed lowest first, and the birefringence is their spread.", "Tensors have x along a and y in the plane of a and b, and a Born tensor is that of the atom at its site's listed position, with a row for each direction of the field. An element's sites are numbered in the structure's order.", "The structure's stability wasn't tested in HSE06.", "The remaining notes are on the crystal's structure and ground state.", "The gap in r²SCAN is typically 20 to 30% too narrow, by our tests."], "caution": "The crystal's structure or ground state is in some doubt; see the notes after the results.", "values": {"electronic_permittivity": 2.14, "refractive_index": 1.46, "principal_refractive_indices": [1.45, 1.467, 1.474], "birefringence": 0.024, "reflectance_below_the_gap": 0.035, "electronic_polarisability_Å3_per_formula_unit": 7.4, "electronic_permittivity_tensor": [[2.16, 0, -0.03], [0, 2.15, 0], [-0.03, 0, 2.11]], "born_charges_e": [{"site": "Cs", "mean": 1.36, "tensor": [[1.38, -0.03, -0.03], [-0.02, 1.38, -0.01], [-0.02, -0.03, 1.34]]}, {"site": "S", "mean": 3.24, "tensor": [[3.36, -0.08, -0.08], [-0.12, 3.3, -0.15], [-0.13, -0.09, 3.08]]}, {"site": "O1", "mean": -1.2, "tensor": [[-1.09, 0.34, -0.24], [0.29, -1.36, 0.4], [-0.22, 0.45, -1.14]]}, {"site": "O2", "mean": -1.23, "tensor": [[-1.29, 0.24, 0.44], [0.24, -1.21, -0.42], [0.37, -0.32, -1.19]]}, {"site": "O3", "mean": -1.23, "tensor": [[-1.53, 0.32, 0.32], [0.4, -1.12, -0.18], [0.39, -0.18, -1.04]]}, {"site": "F", "mean": -0.95, "tensor": [[-0.83, -0.34, -0.41], [-0.33, -0.99, -0.48], [-0.39, -0.48, -1.04]]}]}, "measured": ["Measured on CsSO3F (phase not stated): refractive index 1.4755 (at 589 nm, in the basal plane)."], "structure": {"cell": {"a": 7.935, "b": 7.89, "c": 8.14, "beta": 118.2}, "sites": [["Cs", "4e", 0.2358, 0.1096, 0.2419], ["S", "4e", 0.2383, 0.5915, 0.2326], ["O", "4e", 0.0967, 0.7127, 0.1144], ["O", "4e", 0.1855, 0.0094, 0.8492], ["O", "4e", 0.336, 0.4997, 0.149], ["F", "4e", 0.4064, 0.7123, 0.3817]], "relaxed_in": "r²SCAN", "starting_structure": "a calculated one from the Materials Project"}, "ground_state": {"method": "r²SCAN", "program": "dft", "energy_above_hull_meV_per_atom": 0, "magnetic_order": "none"}, "notes_on_the_results": {"notes": ["The remaining notes are on the crystal's structure and ground state.", "The crystal's relaxation moved far from the starting structure."]}, "run_times": {"this_property": ["HSE06 single point (24 atoms, 6 k-points): 10 s on 16 vCPUs (AMD EPYC).", "HSE06 DFPT permittivity and Born charges with their ground state (24 atoms, 6 k-points, further k-points of its own for the field's response): 61 s on 16 vCPUs (AMD EPYC).", "Together these used 19 vCPU-minutes."]}}